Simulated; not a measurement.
{"material": "amorphous Si₅₇Ge₂₉Ca₁₄ oxide", "family": "silicate glasses and oxynitrides", "design": {"base": "Si", "second": "Ca", "second_percent": 14, "third": "Ge", "third_percent": 29, "fourth": null, "fourth_percent": 0, "nitrogen": 0}, "nominal_atomic_percent": {"Ca": 4.9, "Ge": 10.14, "O": 65.03, "Si": 19.93}, "method": "One cell of this glass, which learned potentials quenched from the melt and DFT then relaxed. One cell's values scatter about the glass's. Springs kept the hot anions from pairing. So fast a quench leaves more disorder than a real glass has, and the composition may really crystallise or unmix. VASP then calculated the cells in r²SCAN+rVV10 at one k-point, without spin. A cell counts as relaxed if no force is over 0.15 eV/Å. A learned potential proposes how the ions follow a strain or a field, and directions in which it slides are pinned. That can leave one cell's modulus a fifth too high. The moduli are Voigt's averages, an upper bound. Neighbours are counted within 1.32 times the cation's usual distance to its three nearest anions, and their means are over the cations. The mean bond length averages each kind of bond's median. The formation energy is from the elements' crystals and molecules, whose runs had their own cutoff and k-meshes, with no correction. The electrons' responses are plain r²SCAN's. The spectrum is of independent electrons on a finer mesh, with the empty bands raised by HSE06's shift. Tauc's line is fitted where α is 30,000 to 200,000 per cm, and no gap is given where it ends well below the cells' lowest transitions. The index is at 633 nm, from ε∞ in a finite field, with that spectrum's dispersion.", "check_against_measurements": {"summary": "Against measurements on dense films and bulk glasses of oxides and oxynitrides, this method's mean error, and its root-mean-square error in a change, were: density 1% low and 5% (45 cases); Young's modulus 18% low and 21% (29 cases); index 1% high and 3% (34 cases); dielectric constant κ 3% low and 37% (76 cases); Tauc gap 13% low and 23% (31 cases, and 1 with no value). Over amorphous materials of all sorts, they were 1% high and 2% for 50 bond lengths, and 1% high and 13% for 53 coordination numbers. No formation energy or thermal conductivity was compared.", "properties": {"density": {"bar": "met", "least_change_taken_as_resolved": "12%"}, "Young's modulus": {"bar": "missed, with an error in a change of 21% (23% among films), against a bar of 11% and 64% for predicting no change", "least_change_taken_as_resolved": "26%"}, "refractive index": {"bar": "missed, with an error in a change of 4.1% among films, against a bar of 3.5% and 19% for predicting no change", "least_change_taken_as_resolved": "7%"}, "dielectric constant κ": {"bar": "missed, with an error in a change of 37% (45% among films), against a bar of 15% and 90% for predicting no change", "least_change_taken_as_resolved": "57%"}, "Tauc gap": {"bar": "missed, with an error in a change of 23%, against a bar of 9% and 39% for predicting no change", "least_change_taken_as_resolved": "26%"}, "mean bond length": {"bar": "missed, with an error in a change of 2.7% among films, against a bar of 2% and 22% for predicting no change", "least_change_taken_as_resolved": "4%"}, "mean coordination number": {"bar": "missed, with an error in a change of 13% (15% among films), against a bar of 10% and 69% for predicting no change", "least_change_taken_as_resolved": "17%"}}}, "atoms_in_the_cell": {"Ca": 5, "Ge": 10, "O": 65, "Si": 20}, "density_g_per_cm3": 2.867, "youngs_modulus_gpa": 51.36, "mean_coordination": 4.314, "mean_bond_length_angstrom": 1.826, "formation_energy_ev_per_atom": -2.645, "static_dielectric_constant": 5.61, "refractive_index": 1.567, "tauc_gap_ev": 5.426, "bulk_modulus_gpa": 31.091, "shear_modulus_gpa": 20.969, "electronic_dielectric_constant": 2.417, "hse06_gap_between_levels_at_gamma_ev": 4.241, "failures": [], "structure_from_the_learned_potential": {"cubic_cell_side_angstrom": 11.438, "positions_angstrom": {"Ca": [[2.175, 2.7, 3.165], [5.606, 3.571, 4.075], [0.526, 6.581, 11.117], [1.617, 9.827, 1.174], [9.091, 6.558, 1.537]], "Ge": [[10.64, 9.209, 3.42], [4.235, 3.029, 8.726], [6.31, 7.824, 4.932], [3.95, 8.258, 8.649], [7.183, 2.816, 9.191], [6.614, 9.584, 7.728], [0.295, 11.402, 7.132], [6.049, 9.18, 1.946], [10.263, 0.379, 2.234], [1.254, 8.453, 7.021]], "O": [[7.841, 3.886, 5.265], [11.31, 6.441, 1.814], [8.572, 1.313, 5.743], [3.733, 2.786, 5.03], [8.813, 9.941, 11.005], [9.718, 5.782, 10.869], [4.864, 9.635, 8.002], [10.038, 0.018, 7.574], [6.15, 10.829, 2.434], [8.425, 2.03, 8.256], [3.92, 3.895, 10.224], [3.528, 1.411, 8.901], [4.415, 9.096, 1.294], [7.842, 3.906, 10.368], [11.159, 8.61, 11.165], [0.137, 6.442, 4.514], [2.425, 0.474, 2.043], [10.315, 3.219, 10.207], [3.674, 5.348, 5.552], [1.446, 3.844, 5.619], [4.515, 7.877, 10.253], [6.972, 8.473, 0.566], [9.447, 3.94, 1.179], [10.893, 10.863, 0.878], [9.354, 2.622, 3.46], [1.47, 11.116, 8.408], [6.247, 10.675, 10.83], [6.651, 1.788, 3.493], [7.128, 1.279, 0.895], [8.611, 0.065, 2.599], [6.136, 1.647, 9.937], [11.225, 7.493, 6.983], [0.711, 9.949, 6.252], [2.266, 7.609, 5.903], [9.912, 8.441, 4.797], [1.27, 4.315, 10.155], [3.966, 4.262, 2.639], [5.86, 3.425, 8.168], [2.339, 7.935, 0.266], [2.388, 0.069, 10.871], [4.454, 6.545, 1.232], [4.283, 6.939, 7.54], [2.35, 6.374, 2.97], [7.011, 8.802, 6.212], [2.421, 5.143, 0.688], [2.18, 8.477, 8.537], [4.574, 1.017, 0.474], [0.122, 3.639, 7.895], [7.233, 8.839, 9.207], [0.285, 3.911, 2.899], [3.17, 3.74, 7.559], [7.373, 11.149, 7.56], [6.729, 6.153, 5.219], [0.962, 1.831, 9.584], [10.94, 1.845, 1.682], [0.691, 1.468, 6.35], [2.429, 2.55, 0.496], [8.569, 5.621, 3.382], [4.585, 7.808, 5.005], [9.296, 6.115, 5.913], [9.63, 8.887, 1.952], [10.989, 10.919, 3.589], [0.79, 8.511, 3.062], [6.705, 8.234, 3.278], [10.293, 3.286, 5.73]], "Si": [[0.784, 6.797, 3.054], [8.596, 0.739, 7.269], [3.057, 3.88, 5.948], [3.365, 5.565, 1.977], [2.985, 1.01, 0.675], [10.103, 9.505, 0.439], [2.563, 3.93, 11.098], [3.912, 7.824, 0.356], [8.192, 5.474, 4.891], [10.525, 7.094, 5.551], [8.963, 2.715, 5.015], [0.262, 3.253, 9.435], [2.132, 0.75, 9.403], [0.272, 3.056, 6.402], [3.701, 6.892, 6.006], [7.124, 0.723, 2.452], [9.337, 4.25, 10.996], [7.303, 9.455, 10.716], [6.027, 0.781, 11.282], [10.403, 3.264, 2.347]]}}, "structure_relaxed_by_dft": {"cubic_cell_side_angstrom": 11.355, "positions_angstrom": {"Ca": [[2.106, 2.652, 3.167], [5.537, 3.573, 4.071], [0.519, 6.558, 11.029], [1.653, 9.739, 1.241], [8.962, 6.56, 1.521]], "Ge": [[10.555, 9.17, 3.45], [4.212, 2.981, 8.642], [6.264, 7.761, 4.892], [3.921, 8.147, 8.604], [7.142, 2.825, 9.065], [6.556, 9.507, 7.68], [0.291, 11.284, 7.048], [6.047, 9.135, 1.932], [10.255, 0.433, 2.253], [1.234, 8.351, 6.984]], "O": [[7.742, 3.825, 5.231], [11.181, 6.439, 1.798], [8.499, 1.241, 5.647], [3.707, 2.699, 5.008], [8.774, 9.954, 10.932], [9.636, 5.793, 10.77], [4.808, 9.549, 7.963], [9.952, 11.329, 7.503], [6.134, 10.778, 2.432], [8.391, 2.034, 8.145], [3.921, 3.857, 10.144], [3.514, 1.357, 8.819], [4.411, 9.045, 1.285], [7.77, 3.917, 10.258], [11.095, 8.583, 11.074], [0.072, 6.373, 4.524], [2.419, 0.48, 2.064], [10.238, 3.211, 10.124], [3.688, 5.266, 5.478], [1.426, 3.811, 5.529], [4.515, 7.756, 10.2], [6.976, 8.416, 0.561], [9.369, 3.931, 1.15], [10.887, 10.82, 0.91], [9.295, 2.608, 3.395], [1.454, 10.98, 8.336], [6.201, 10.61, 10.736], [6.648, 1.826, 3.475], [7.098, 1.301, 0.867], [8.593, 0.094, 2.558], [6.08, 1.672, 9.829], [11.099, 7.422, 6.993], [0.718, 9.835, 6.16], [2.224, 7.479, 5.866], [9.78, 8.388, 4.801], [1.275, 4.295, 10.047], [3.891, 4.178, 2.624], [5.817, 3.414, 8.035], [2.333, 7.87, 0.296], [2.367, 0.045, 10.806], [4.442, 6.494, 1.299], [4.286, 6.85, 7.474], [2.305, 6.313, 2.985], [6.987, 8.708, 6.178], [2.409, 5.132, 0.668], [2.147, 8.337, 8.513], [4.543, 1.04, 0.469], [0.105, 3.633, 7.806], [7.22, 8.762, 9.139], [0.293, 3.998, 2.89], [3.101, 3.698, 7.51], [7.272, 11.092, 7.516], [6.627, 6.067, 5.136], [0.945, 1.797, 9.472], [10.973, 1.893, 1.715], [0.684, 1.445, 6.277], [2.379, 2.532, 0.475], [8.556, 5.561, 3.376], [4.536, 7.769, 4.952], [9.156, 6.06, 5.938], [9.567, 8.872, 1.956], [10.935, 10.883, 3.634], [0.779, 8.443, 3.111], [6.705, 8.17, 3.247], [10.184, 3.242, 5.659]], "Si": [[0.732, 6.722, 3.067], [8.524, 0.713, 7.188], [3.03, 3.82, 5.895], [3.319, 5.512, 1.993], [2.957, 1.007, 0.679], [10.06, 9.489, 0.447], [2.555, 3.912, 11.004], [3.905, 7.75, 0.38], [8.11, 5.407, 4.868], [10.385, 7.038, 5.563], [8.857, 2.659, 4.94], [0.262, 3.23, 9.339], [2.115, 0.704, 9.326], [0.251, 3.032, 6.32], [3.682, 6.811, 5.947], [7.108, 0.756, 2.428], [9.26, 4.257, 10.889], [7.286, 9.411, 10.63], [5.987, 0.804, 11.179], [10.348, 3.314, 2.325]]}}, "run_times": ["melt and quench on the learned potential PET-MAD-S 1.6 (with VASP's single points, to correct its pressure), 6 runs (100 to 103 atoms): 6,732 to 13,722 s each on 4 vCPUs (AMD EPYC).", "r²SCAN+rVV10 relaxation in VASP, 6 runs (100 to 103 atoms): 502 to 1,943 s each on 16 vCPUs (AMD EPYC, Intel Xeon).", "r²SCAN response to a field in VASP, 4 runs (100 atoms): 1,491 to 2,813 s each on 16 vCPUs (AMD EPYC).", "r²SCAN+rVV10 force constants in VASP, 4 runs (100 atoms): 983 to 1,769 s each on 16 vCPUs (AMD EPYC, Intel Xeon).", "r²SCAN+rVV10 elastic constants in VASP, 5 runs (100 to 103 atoms): 1,544 to 2,360 s each on 16 vCPUs (AMD EPYC, Intel Xeon).", "HSE06 levels in VASP, 4 runs (100 atoms): 204 to 338 s each on 16 vCPUs (AMD EPYC, Intel Xeon).", "r²SCAN optical spectrum in VASP, 4 runs (100 atoms): 543 to 1,204 s each on 16 vCPUs (AMD EPYC).", "r²SCAN response to a field in VASP (again, by damped steps, as the Born charges had missed their sum rule), 2 runs (100 atoms): 2,134 to 3,819 s each on 16 vCPUs (AMD EPYC).", "r²SCAN+rVV10 elastic constants in VASP, with no result: 1,800 s on 16 vCPUs (Intel Xeon)."]}